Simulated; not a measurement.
{"material": "amorphous Ge₂₃In₆Se₇₁", "nominal_atomic_percent": {"Ge": 23.0, "In": 6.0, "Se": 71.0}, "how_its_cells_were_made": "A learned potential (a NEP) cooled 6 melts of about 100 atoms (starting temperature 1200 K) at 0.7 K/ps, under 0.3 GPa, and another, PET-MAD, annealed them. VASP, in r²SCAN+rVV10 without spin, then relaxed each glass's atoms and volume at 0 K. The melts were cooled under a load, which was chosen to bring six trial glasses near their measured densities. So fast a quench leaves more disorder than a real glass has, and the composition may really crystallise or unmix.", "cell": "Number 5 of 6. One cell's values scatter about the glass's.", "atoms_in_the_cell": {"Ge": 23, "In": 6, "Se": 71}, "structure": {"method": "A learned potential's quench, last relaxed in r²SCAN+rVV10 by our DFT code.", "cubic_cell_side_angstrom": 14.53, "positions_angstrom": {"Ge": [[5.69, 13.81, 9.73], [3.52, 7.35, 8.33], [10.9, 11.01, 9.39], [1.12, 14.09, 7.08], [4.49, 5.16, 5.93], [0.12, 0.97, 10.22], [13.77, 1.28, 13.17], [1.51, 9.91, 1.18], [8.4, 10.61, 0.72], [1.65, 13.33, 0.02], [7.3, 6.63, 7.75], [12.93, 8.14, 9.81], [4.61, 14.23, 6.39], [6.89, 1.09, 4.08], [1.79, 3.36, 3.81], [10.12, 7.09, 5.32], [9.98, 7.96, 2.34], [3.76, 13.72, 12.3], [13.14, 7.61, 0.7], [3.12, 7.37, 1.11], [1.64, 5.71, 0.05], [13.67, 0.66, 4.17], [9.36, 13.46, 0.38]], "In": [[8.23, 11.8, 11.9], [8.93, 13.65, 7.74], [8.35, 2.6, 1.0], [13.35, 3.97, 1.59], [12.12, 12.16, 5.76], [12.92, 3.97, 5.87]], "Se": [[0.72, 13.38, 9.29], [7.89, 9.02, 2.37], [13.87, 9.93, 11.06], [2.87, 1.17, 6.98], [0.4, 2.93, 8.91], [4.11, 3.53, 4.21], [11.44, 8.79, 4.11], [9.33, 7.21, 10.81], [2.03, 7.83, 10.13], [4.94, 12.47, 7.94], [1.45, 3.57, 1.31], [12.26, 2.6, 3.66], [11.78, 10.85, 11.61], [14.23, 10.88, 6.65], [3.62, 0.17, 14.44], [9.5, 13.89, 12.6], [12.55, 0.59, 11.23], [10.09, 0.72, 1.69], [13.63, 0.72, 6.53], [4.99, 0.3, 2.92], [3.01, 9.12, 14.03], [6.77, 4.72, 6.44], [4.51, 13.03, 4.34], [1.89, 12.26, 12.44], [1.41, 12.21, 5.68], [13.46, 6.34, 2.63], [10.84, 7.93, 0.14], [2.75, 8.36, 6.33], [12.76, 13.21, 3.43], [11.46, 13.06, 8.28], [8.52, 11.04, 9.4], [12.38, 3.0, 13.95], [4.57, 7.43, 5.18], [4.07, 0.8, 10.6], [2.05, 12.05, 1.96], [3.32, 5.01, 7.97], [5.71, 8.05, 8.91], [1.39, 1.01, 3.5], [7.55, 3.19, 3.4], [6.71, 1.58, 13.8], [1.34, 1.66, 12.14], [7.91, 9.61, 13.19], [8.47, 5.46, 9.47], [14.2, 6.47, 13.46], [9.47, 5.89, 3.36], [2.72, 5.11, 12.57], [11.4, 5.9, 6.82], [2.1, 8.45, 2.95], [0.76, 4.84, 5.25], [8.39, 8.3, 6.46], [14.01, 14.19, 0.37], [7.95, 12.26, 5.74], [6.44, 1.19, 6.39], [7.19, 12.64, 1.02], [0.17, 6.66, 9.19], [11.57, 6.63, 11.08], [10.02, 0.65, 5.67], [5.11, 6.3, 1.79], [9.54, 4.61, 14.45], [10.6, 11.5, 0.89], [9.91, 10.83, 5.04], [4.34, 3.79, 13.68], [9.51, 3.43, 12.38], [5.5, 12.18, 11.51], [5.9, 5.44, 14.26], [8.82, 13.97, 4.07], [7.23, 3.19, 12.1], [7.7, 0.46, 9.58], [13.72, 9.92, 0.79], [11.67, 9.19, 8.08], [12.73, 3.53, 8.46]]}}, "density": {"method": "The volume that VASP's r²SCAN+rVV10 gave after the learned potential's quench.", "known_error": "It was about 4% under the measured density in 32 chalcogenide glasses and films.", "g_per_cm3": 4.31}, "thermal_conductivity": {"method": "Calculated by the harmonic theory of Allen and Feldman, in r²SCAN+rVV10 without spin, by our plane-wave PAW DFT code. That relaxed the cell's atoms again at its volume, to 0.003 eV/Å, and found its force constants by perturbation theory, at 300 eV and Γ. They were interpolated to 4×4×4 wavevectors, with the long-ranged forces of the Born charges. A mode's diffusivity sums its couplings to the others by the heat flux, and we gave that sum's delta function a Gaussian's standard deviation of 0.4 meV, which is four spacings of the lower half of the modes. The modes have Bose–Einstein statistics, and the structure is frozen at every temperature. Anharmonicity, the long free paths of sound waves, any electrons' heat and a film's interfaces are left out.", "known_error": "It usually reads low, and it failed its check on changes. For about 35 chalcogenide glasses and films at room temperature, it gave a median of about 0.75 of the measured value, and 0.6 to 1.15 for eight in ten. Most bulk selenides read about 0.7, as did Ge₂Sb₂Te₅, the best-measured film, while one laboratory's films and two Te-rich glasses mostly read high. It followed the changes among bulk Ge–Ga–Se glasses, but among like tellurides it did worse than assuming none. Other temperatures are unchecked, and many such glasses soften or crystallise below 600 K.", "at_300_k_w_per_m_k": 0.141, "along_x_y_and_z_at_300_k_w_per_m_k": [0.157, 0.13, 0.136], "by_temperature_w_per_m_k": {"100 K": 0.126, "150 K": 0.134, "200 K": 0.138, "250 K": 0.14, "300 K": 0.141, "400 K": 0.142, "500 K": 0.143, "600 K": 0.143}}, "dielectric_response": {"method": "Perturbation theory in r²SCAN+rVV10 by our DFT code, on one shifted k-point, with the ions' part from the harmonic modes at Γ. One soft mode can dominate that part in a cell.", "known_error": "These weren't checked against measurements, and defect levels in a quenched cell's gap can inflate them. In 99 chalcogenide cells the electronic constant was a median 6% above that of a method in VASP, and the static one 9%.", "electronic_dielectric_constant": 6.43, "static_dielectric_constant": 12.0, "mean_born_charges_e": {"Ge": 2.37, "In": 2.75, "Se": -1.0}}, "run_times": ["r²SCAN+rVV10 relaxation, perturbation theory with a field and Allen–Feldman sums in our DFT code (100 atoms): 992 s on 16 vCPUs (AMD EPYC)."]}